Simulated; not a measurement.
{"formula": "Na2Cu2ZrS4", "space_group": "C2/m", "property": "doping limits", "method": {"name": "r²SCAN supercells of the charged native defects, at one k-point, corrected for their size, and set against HSE06's band edges", "program": "VASP 6.6.1, with our DFT code for the band edges and the permittivity, and pydefect 0.10.1 for the correction", "known_error": "Where two crystals' limits differed by 0.75 eV or more, the one with the lower value had reached the higher measured carrier density in 26 of 26 p-type pairs, mostly against three oxides, and 36 of 47 n-type ones, and in wide gaps the limits can be too hopeful by 0.7 eV or more."}, "notes": ["A limit is the Fermi level at which the first of these native defects costs nothing, and says nothing of whether a dopant dissolves or is shallow.", "The remaining notes are on the crystal's structure and ground state.", "r²SCAN puts Cu's and Ag's filled d levels too high, so such a compound's gap is typically 0.6 to 1.1 eV too narrow, and can close."], "values": {"host_band_gap_eV": 0.73, "p_type_limit_above_valence_band_eV": -0.51, "n_type_limit_below_conduction_band_eV": -0.01, "growth_for_these_limits": "the best for each doping", "are_only_lower_bounds": true}, "structure": {"cell": {"a": 13.676, "b": 3.728, "c": 7.068, "beta": 112.45}, "sites": [["Na", "4i", 0.138, 0, 0.5591], ["Cu", "4i", 0.32, 0, 0.0116], ["Zr", "2a", 0, 0, 0], ["S", "4i", 0.2045, 0, 0.2008], ["S", "4i", 0.4891, 0, 0.2469]], "relaxed_in": "r²SCAN", "starting_structure": "a calculated one from the Materials Project"}, "ground_state": {"method": "r²SCAN", "program": "our DFT code", "energy_above_hull_meV_per_atom": 1, "magnetic_order": "none"}, "notes_on_the_results": {"notes": ["The limits are from vacancies of Na, Cu, Zr and S; interstitial Na, Cu, Zr and S; the antisites S on Na, S on Cu, S on Zr, Na on S, Cu on S, Zr on S, Zr on Na, Zr on Cu, Na on Zr and Cu on Zr. Net charges are in brackets, with any spin. With its electrons paired, each is taken at its usual charges, or, if it has none, at growing charges of both signs, up to one that is too great for it, and beyond 4 only as far as its ions' full charges lead. Unpaired electrons are tried where one of those states has a level for them. A listed state needn't be the defect's stable one anywhere in the gap, and at a high charge may include carriers that the host traps beside it. The supercell has 54 atoms, and its images lie 9.5 Å apart. There, at one mean-value k-point, away from Γ, VASP relaxed 99 defect structures with PBEsol, and then, with r²SCAN, each defect's best at each charge that it held. A relaxation stops, often at its first step in the second functional, once it is predicted to gain under 4 meV more in the first or 8 meV in the second, and that gain is counted. One that runs out of steps may have up to 50 meV left. The size correction (after Kumagai and Oba) uses a static permittivity of 12 to 33 by axis, from our DFT code's perturbation theory with r²SCAN. That functional gives this crystal a direct gap of only 0.11 eV, so the permittivity is a rough one, from a coarse k-mesh that avoids the points of high symmetry.", "Aligned by the mean electrostatic potential, HSE06's valence-band top lies 0.56 eV below r²SCAN's, and its conduction-band bottom 0.06 eV above r²SCAN's, whose gap is 0.11 eV with the supercell's settings. The chemical potentials are bounded by the crystal's competing phases, calculated in our DFT code with r²SCAN at 0 K. Any lower form of its own formula is ignored.", "p-type limit: −0.51 eV, counted from the valence-band top into the gap, and so inside the band. Only with the Fermi level there would Zr on Cu (3+) cost nothing. This is in the growth that favours p-type doping most, with chemical potentials, counted from the elements at 0 K, of −1.91 eV for Na, −0.07 eV for Cu, −4.75 eV for Zr and −0.58 eV for S, in equilibrium with solid NaCu₅S₃ from our own calculations, solid Na₂ZrS₃ from the Materials Project, solid NaCuZrS₃ from the Materials Project and solid NaCu₂S₂ from Alexandria. The limit depends on how stable solid NaCu₅S₃ and solid NaCu₂S₂ really are, for which only a predicted structure was used.", "In that growth, with the Fermi level at the valence-band top, the formation energies, in the order in which the donors would pin it, are 1.52 eV for Zr on Cu (3+), 1.10 eV for the S vacancy (2+), 0.56 eV for interstitial Cu (+), 1.82 eV for Zr on Na (3+), 2.82 eV for Na on S (3+), 5.89 eV for Zr on S (6+), 3.98 eV for interstitial Zr (4+), 1.32 eV for interstitial Na (+), 6.69 eV for Zr on S (4+), 1.84 eV for S on Na (+), 2.12 eV for Cu on S (+), 3.47 eV for Na on S (+) and 8.10 eV for Zr on S (2+). Zr on Cu (3+) has 4 S at 2.38 to 2.43 Å and 2 Cu at 2.80 Å, where Cu had 4 S at 2.27 to 2.43 Å and 2 Cu at 2.63 Å.", "n-type limit: −0.01 eV, counted from the conduction-band bottom into the gap, and so inside the band. Only with the Fermi level there would the Na vacancy (−) cost nothing. By HSE06's edges that is too near the edge to tell whether n-type doping is hindered. This is in the growth that favours n-type doping most, with chemical potentials, counted from the elements at 0 K, of −1.83 eV for Na, 0.00 eV for Cu, −4.45 eV for Zr and −0.73 eV for S, in equilibrium with elemental Cu, solid NaCu₅S₃ from our own calculations, solid Na₂ZrS₃ from the Materials Project and solid NaCuZrS₃ from the Materials Project.", "In that growth, with the Fermi level at the conduction-band bottom, the formation energies, in the order in which the acceptors would pin it, are 0.01 eV for the Na vacancy (−), 0.43 eV for Na on Zr (3−), 0.27 eV for the Cu vacancy (−), 0.80 eV for Na on Zr (2−, spin 1/2), 0.80 eV for Cu on Zr (2−, spin 1/2), 1.26 eV for Cu on Zr (3−), 1.68 eV for the Zr vacancy (3−, spin 1/2), 3.28 eV for S on Zr (4−), 3.11 eV for S on Na (3−), 3.50 eV for S on Zr (3−, spin 1/2), 2.98 eV for S on Zr (2−) and 1.80 eV for S on Na (−). Where a defect costs more at a greater charge, by these energies it never takes that charge with the Fermi level in the gap. Around the Na vacancy (−), its 7 nearest S (at first 2.86 to 3.19 Å away) move by under 0.05 Å on average, and its 3 nearest Cu (at first 3.22 to 3.42 Å away) move by under 0.05 Å on average.", "S on Na (3+), S on Na (2+), S on Cu (3+), S on Cu (+), S on Cu (2+), S on Zr (2+), S on Zr (+), Cu on S (3+), Cu on S (2+), the Zr vacancy (2−), S on Zr (−), Na on Zr (−) and Cu on Zr (−) are left out, since each doesn't hold that charge here, and takes electrons from the valence band or from distant atoms. The S vacancy (2−), the S vacancy (−), the Zr vacancy (4−), interstitial S (2−), interstitial S (−), S on Na (2−), S on Zr (6−), S on Zr (5−), Na on S (−), Cu on S (−), Zr on S (2−) and Zr on S (−) are left out, since each doesn't hold that charge here, and gives electrons to the conduction band or to distant atoms. Whether a defect holds a charge was tested only in PBEsol or r²SCAN, so a state that is left out might be held with the Fermi level between r²SCAN's band edge and HSE06's. Both limits lie beyond r²SCAN's own band edges, so such a state could pin the Fermi level sooner. Cu on Na wasn't calculated, being neutral at the ions' usual charges. But such an added ion may take another charge, so a limit may be too hopeful. A hole or an electron in a wide orbital that is made of a band's own states is taken to move with that band's edge from r²SCAN to HSE06. The formation energies above include that change, which is 0.56 eV for the Zr vacancy (3−, spin 1/2), 0.56 eV for S on Zr (3−, spin 1/2) and 0.56 eV for Na on Zr (2−, spin 1/2)."]}, "run_times": {"this_property": ["Our DFT code, r²SCAN single point (9 atoms, 60 k-points): 8 s on 4 vCPUs (Intel Xeon).", "Our DFT code, HSE06 single point with band energies, 2 runs (9 atoms, 108 k-points): 36 s (bands at 1 k-point) and 93 s (bands at 5 k-points) on 16 vCPUs.", "Our DFT code, HSE06 single point (9 atoms, 108 k-points): 43 s on 16 vCPUs (Intel Xeon).", "Our DFT code, r²SCAN single point with band energies (9 atoms, 108 k-points, bands at 4 k-points): 11 s on 4 vCPUs (Intel Xeon).", "Our DFT code, r²SCAN DFPT permittivity and Born charges with their ground state (9 atoms, 60 k-points): 48 s on 16 vCPUs (AMD EPYC).", "Our DFT code, r²SCAN DFPT Γ-point phonons with their ground state (9 atoms, 60 k-points): 7.0 min on 16 vCPUs (Intel Xeon).", "pydefect, finite-size charge corrections, 124 runs: 1 to 4 s each on 4 vCPUs, summing to 6.2 min.", "Its runs, timed or not, include those on the perfect crystal, and any on an element, but not those behind its hull of competing phases."]}}